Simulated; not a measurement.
{"formula": "CsHoCdTe3", "space_group": "Cmcm", "property": "infrared spectrum", "method": {"name": "r²SCAN+rVV10, from the harmonic vibrations at Γ and the Born charges, with the response to a field in r²SCAN", "program": "our DFT code", "known_error": "In our tests of r²SCAN on 200 measured infrared and Raman lines of 41 crystals, half of the frequencies were within 1.6% and nine in ten within 7%, soft ones worst, but no intensity was compared with a measurement; none of those tests used our PAW files with 4f in the core."}, "notes": ["By symmetry, the optical modes are 5Ag + 4B1g + B2g + 5B3g, seen in Raman spectra alone; 6B1u + 6B2u + 4B3u, seen in infrared spectra alone; and 2Au, seen in neither.", "Only a few kinds of bond are examined in naming a mode's motion, so it may also stretch others.", "The lines are at their harmonic, transverse frequencies. Stability away from Γ wasn't calculated. Intensities are areas, averaged over directions and for a mole of the formula as it's written. A relative one has the largest as 100, and is null where symmetry forbids the line. Brackets give the direction of the field that is absorbed. Only the main shares of the kinetic energy are given.", "The values leave out spin–orbit coupling.", "The remaining notes are on the crystal's structure and ground state.", "Ho is calculated as trivalent, with its 4f electrons held in the core, so their moment and levels are left out. Its PAW file is pslibrary's, regenerated with an added f projector that was set by agreement with VASP.", "The gap in r²SCAN+rVV10 is typically 20 to 30% too narrow, by our tests.", "With spin–orbit coupling a gap in r²SCAN+rVV10 is usually too narrow, so it needn't be nearer the real one than the gap without.", "The ground state's values with spin–orbit coupling are our DFT code's without it, plus the changes that VASP finds in r²SCAN, since our DFT code can't add it with our PAW files that hold 4f electrons in the core."], "caution": "Some of these results are doubtful; see the notes after them.", "values": {"infrared_active_lines": 16, "strongest_line_cm-1": 96, "its_intensity_km_per_mol": 251, "total_intensity_km_per_mol": 720, "highest_polar_longitudinal_frequency_cm-1": 175, "lines": [{"frequency_cm-1": 30, "symmetry": "B1u (∥ c)", "relative_intensity": 0, "raman_active": false, "kinetic_energy": "Te 41%, Ho 31%, Cs 27%"}, {"frequency_cm-1": 38, "symmetry": "Au", "relative_intensity": null, "raman_active": false, "kinetic_energy": "Te 56%, Ho 44%"}, {"frequency_cm-1": 39, "symmetry": "Ag", "relative_intensity": null, "raman_active": true, "kinetic_energy": "Te 40%, Cd 36%, Cs 25%"}, {"frequency_cm-1": 39, "symmetry": "B1g", "relative_intensity": null, "raman_active": true, "kinetic_energy": "Cs 51%, Cd 25%, Te 24%"}, {"frequency_cm-1": 48, "symmetry": "B3g", "relative_intensity": null, "raman_active": true, "kinetic_energy": "Cs 95%"}, {"frequency_cm-1": 50, "symmetry": "B3u (∥ a)", "relative_intensity": 0, "raman_active": false, "kinetic_energy": "Te 32%, Cs 27%, Ho 25%"}, {"frequency_cm-1": 55, "symmetry": "B1u (∥ c)", "relative_intensity": 2, "raman_active": false, "kinetic_energy": "Cs 51%, Te 28%, Ho 21%"}, {"frequency_cm-1": 56, "symmetry": "B3u (∥ a)", "relative_intensity": 0, "raman_active": false, "kinetic_energy": "Cs 55%, Cd 28%, Te 18%"}, {"frequency_cm-1": 56, "symmetry": "B1g", "relative_intensity": null, "raman_active": true, "kinetic_energy": "Cs 45%, Cd 33%, Te 21%"}, {"frequency_cm-1": 56, "symmetry": "B2u (∥ b)", "relative_intensity": 2, "raman_active": false, "kinetic_energy": "Te 48%, Cd 25%, Ho 21%"}, {"frequency_cm-1": 59, "symmetry": "B3g", "relative_intensity": null, "raman_active": true, "kinetic_energy": "Te 60%, Cd 38%"}, {"frequency_cm-1": 64, "symmetry": "Ag", "relative_intensity": null, "raman_active": true, "kinetic_energy": "Cs 72%, Te 18%"}, {"frequency_cm-1": 67, "symmetry": "B1u (∥ c)", "relative_intensity": 13, "raman_active": false, "kinetic_energy": "Te 37%, Ho 33%, Cd 24%"}, {"frequency_cm-1": 69, "symmetry": "B2u (∥ b)", "relative_intensity": 12, "raman_active": false, "kinetic_energy": "Cs 76%"}, {"frequency_cm-1": 85, "symmetry": "B2g", "relative_intensity": null, "raman_active": true, "kinetic_energy": "Te 100%"}, {"frequency_cm-1": 87, "symmetry": "B1g", "relative_intensity": null, "raman_active": true, "kinetic_energy": "Te 96%"}, {"frequency_cm-1": 91, "symmetry": "B2u (∥ b)", "relative_intensity": 0, "raman_active": false, "kinetic_energy": "Ho 80%"}, {"frequency_cm-1": 96, "symmetry": "Au", "relative_intensity": null, "raman_active": false, "kinetic_energy": "Ho 56%, Te 44%"}, {"frequency_cm-1": 96, "symmetry": "B3u (∥ a)", "relative_intensity": 100, "raman_active": false, "kinetic_energy": "Ho 54%, Te 45%"}, {"frequency_cm-1": 99, "symmetry": "B3g", "relative_intensity": null, "raman_active": true, "kinetic_energy": "Te 95%"}, {"frequency_cm-1": 105, "symmetry": "B1u (∥ c)", "relative_intensity": 98, "raman_active": false, "kinetic_energy": "Te 56%, Ho 35%"}, {"frequency_cm-1": 109, "symmetry": "Ag", "relative_intensity": null, "raman_active": true, "kinetic_energy": "Te 97%"}, {"frequency_cm-1": 121, "symmetry": "B1u (∥ c)", "relative_intensity": 0, "raman_active": false, "kinetic_energy": "Ho 50%, Te 46%"}, {"frequency_cm-1": 122, "symmetry": "B3g", "relative_intensity": null, "raman_active": true, "kinetic_energy": "Te 98%"}, {"frequency_cm-1": 123, "symmetry": "B2u (∥ b)", "relative_intensity": 1, "raman_active": false, "kinetic_energy": "Te 97%"}, {"frequency_cm-1": 128, "symmetry": "Ag", "relative_intensity": null, "raman_active": true, "kinetic_energy": "Te 94%"}, {"frequency_cm-1": 131, "symmetry": "B2u (∥ b)", "relative_intensity": 8, "raman_active": false, "kinetic_energy": "Ho 57%, Te 40%"}, {"frequency_cm-1": 131, "symmetry": "B1g", "relative_intensity": null, "raman_active": true, "kinetic_energy": "Te 58%, Cd 42%", "motion": "stretches Cd–Te"}, {"frequency_cm-1": 132, "symmetry": "B3u (∥ a)", "relative_intensity": 21, "raman_active": false, "kinetic_energy": "Te 58%, Cd 42%", "motion": "stretches Cd–Te"}, {"frequency_cm-1": 143, "symmetry": "Ag", "relative_intensity": null, "raman_active": true, "kinetic_energy": "Te 52%, Cd 47%", "motion": "stretches Cd–Te"}, {"frequency_cm-1": 164, "symmetry": "B2u (∥ b)", "relative_intensity": 16, "raman_active": false, "kinetic_energy": "Te 44%, Cd 37%, Ho 18%", "motion": "stretches Cd–Te"}, {"frequency_cm-1": 167, "symmetry": "B3g", "relative_intensity": null, "raman_active": true, "kinetic_energy": "Cd 56%, Te 44%", "motion": "stretches Cd–Te"}, {"frequency_cm-1": 170, "symmetry": "B1u (∥ c)", "relative_intensity": 12, "raman_active": false, "kinetic_energy": "Cd 48%, Te 42%", "motion": "stretches Cd–Te"}]}, "structure": {"cell": {"a": 4.476, "b": 16.729, "c": 11.731}, "sites": [["Cs", "4c", 0, 0.2512, 0.25], ["Ho", "4a", 0, 0, 0], ["Cd", "4c", 0, 0.5414, 0.25], ["Te", "4c", 0, 0.936, 0.25], ["Te", "8f", 0, 0.3758, 0.5442]], "relaxed_in": "r²SCAN+rVV10", "starting_structure": "a measured one from the Crystallography Open Database"}, "ground_state": {"method": "r²SCAN+rVV10", "program": "our DFT code", "energy_above_hull_meV_per_atom": 0, "magnetic_order_without_4f_moments": "none"}, "notes_on_the_results": {"notes": ["The second strongest line, at 105 cm⁻¹, is 98% as strong as the strongest, so a small error could make them change places.", "The Born charges, as means over directions and each element's atoms, are 1.42 for Cs, 3.54 for Ho, 1.56 for Cd and −2.17 for Te. A line's dipole needn't follow from the mean Born charges, since their principal values run from 1.08 to 1.88 for Cs, from 1.69 to 4.55 for Ho, from 0.82 to 1.98 for Cd and from −3.24 to −1.20 for Te.", "The remaining notes are on the crystal's structure and ground state.", "The ground state's band edges weren't searched for again with spin–orbit coupling, so its gap with that may be too wide."]}, "run_times": {"this_property": ["Our DFT code, r²SCAN+rVV10 finite-difference Γ-point phonons with their ground state (12 atoms, 48 k-points): 6.3 min on 16 vCPUs (AMD EPYC).", "Our DFT code, r²SCAN DFPT permittivity and Born charges with their ground state (12 atoms, 48 k-points, 256-point k-mesh for the field's response in a reduced basis): 4.9 min on 16 vCPUs (AMD EPYC).", "Together these used 3.0 vCPU-hours."]}}